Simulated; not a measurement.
{"formula": "Hf2TiIr2In3", "space_group": "Amm2", "property": "surface energy and work function", "of": {"face": "(0 1 1)", "terminations": ["half a plane of HfIn, with In at 1.48 Å beneath it as cut", "half a plane of HfIn, with In at 1.54 Å beneath it as cut"]}, "method": {"name": "r²SCAN on a slab", "program": "dft", "known_error": "In our r²SCAN tests, work functions were 0.2 eV too low on average and up to 0.7 (37 faces of 16 crystals), and five elements' mean surface energies within 21% of measurement; compounds' are untested."}, "notes": ["The surface stress is rough: in our test on one face of a metal, it went from 0.8 to 1.9 N/m with the mesh and the thickness.", "The cut leaves half of one plane on each side, and a face that ends in a whole plane can have very different values.", "The slab's two sides differ, so its energy and stress are their means, and any pair of numbers is in the order of the terminations.", "The slab is bare and stoichiometric. A learned potential (PET-OMat) chose its cut and starting positions, from which r²SCAN relaxed it, with its middle held. A reconstruction may have been missed, and no other thickness was tried.", "The values leave out spin–orbit coupling."], "caution": "Some of these results are doubtful; see the notes after them.", "values": {"mean_surface_energy_J_per_m2": 1.66, "work_function_eV": [4.27, 4.24], "mean_tensile_surface_stress_averaged_over_directions_N_per_m": 1.9, "outer_atoms_move_out_from_slab_middle_A": [{"Hf": -0.37, "In": 0.07}, {"Hf": -0.34, "In": 0.09}]}, "structure": {"cell": {"a": 3.158, "b": 12.973, "c": 7.436}, "sites": [["Hf", "4d", 0, 0.2101, 0], ["Ti", "2a", 0, 0, 0.37], ["Ir", "4e", 0.5, 0.1625, 0.2933], ["In", "2b", 0.5, 0, 0.0274], ["In", "4e", 0.5, 0.1139, 0.673]], "relaxed_in": "r²SCAN", "starting_structure": "a calculated one from the Open Quantum Materials Database", "slab": {"atoms": 32, "thickness_A": 12.9, "surface_cell": {"a": 3.16, "b": 14.95, "gamma": 90.0}}}, "ground_state": {"method": "r²SCAN", "program": "dft", "energy_above_hull_meV_per_atom": 14, "magnetic_order": "none"}, "notes_on_the_results": {"notes": ["The final run, on a finer mesh than the relaxation's, leaves forces of up to 0.08 eV/Å, so the moves are rough.", "The cut breaks 12.7 Hf–In (3.16 Å), 8.5 Hf–Ir (2.75 to 2.76 Å), 8.5 In–In (2.95 to 3.02 Å), 4.2 Ir–In (2.89 to 3.04 Å) and 4.2 Ti–In (3.12 Å) bonds per nm², for the two new faces together.", "Another cut of this face gives 1.66 J/m², as the mean of its two sides."]}, "run_times": {"this_property": ["The learned potential PET-OMat, first guess at the structure, which DFT may not use (8 atoms): 11 s on 4 vCPUs (AMD EPYC).", "The learned potential PET-OMat, screening and relaxations of candidate slabs, 3 runs (at most 112 atoms): from 37 s (1 face) to 2.9 min (12 faces) on 16 vCPUs, summing to 4.3 min.", "r²SCAN relaxation in a fixed cell, 6 runs (cell with vacuum): from 27 s (16 atoms, 60 k-points, 5 steps) to 2.5 min (48 atoms, 24 k-points, 5 steps) on 16 vCPUs (AMD EPYC), summing to 7.0 min.", "r²SCAN single point, 12 runs: from 23 s (16 atoms, 144 k-points, cell with vacuum) to 6.0 min (48 atoms, 54 k-points, cell with vacuum) on 16 vCPUs, summing to 14 min.", "Together these used 6.8 vCPU-hours.", "These runs were for 6 cuts of its faces together."]}}